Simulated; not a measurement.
{"formula": "Mg6ZnMnO8", "space_group": "P4/mmm", "property": "band gap", "method": {"name": "HSE06, without phonons or spin–orbit coupling", "program": "dft", "known_error": "In our tests on eight chalcogenides of divalent manganese, HSE06 missed the measured gap by 0.3 eV on average, and was about 1 eV too narrow in the one oxide."}, "notes": ["Excitations within a partly filled d shell can absorb light far below this gap.", "The remaining notes are on the crystal's structure and ground state.", "r²SCAN+U can choose the wrong magnetic order, or give one to a crystal that really has none."], "values": {"band_gap_eV": 3.34, "gap_type": null, "least_direct_gap_eV": null, "sizes_of_the_largest_moments_within_atomic_spheres_μB": {"Mn": 4.15}}, "structure": {"cell": {"a": 4.256, "c": 8.495}, "sites": [["Mg", "1a", 0, 0, 0], ["Mg", "1b", 0, 0, 0.5], ["Mg", "4i", 0, 0.5, 0.247], ["Zn", "1c", 0.5, 0.5, 0], ["Mn", "1d", 0.5, 0.5, 0.5], ["O", "2e", 0, 0.5, 0.5], ["O", "2f", 0, 0.5, 0], ["O", "2g", 0, 0, 0.2499], ["O", "2h", 0.5, 0.5, 0.2441]], "relaxed_in": "r²SCAN+U (U = 1.7 eV on Mn)", "starting_structure": "a calculated one from the Materials Project"}, "ground_state": {"method": "r²SCAN+U", "program": "dft", "energy_above_hull_meV_per_atom": 26, "band_gap_eV": 2.5, "magnetic_order": "antiferromagnetic"}, "notes_on_the_results": {"notes": ["Whether the gap is direct is left open, since the calculated cell, of 32 atoms, is nearly 16 copies of a smaller one, whose bands it folds together."]}, "run_times": {"this_property": ["HSE06 single point with band energies (32 atoms, 32 k-points, bands at 1 k-point, spin-polarised): 66 s on 16 vCPUs (AMD EPYC)."]}}